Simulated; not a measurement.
{"series": "Crystals of M(thd)3(NO3) (thd is CC(C)(C)C(=O)C=C([O-])C(C)(C)C; NO3 is O=[N+]([O-])[O-])", "what_changes": "the metal M, or the crystal's form", "about": "These values are gathered from the members' own records, and the series may have further members that aren't given here. A pair of members is compared in the methods that have both. The methods disagree on it if two put it in opposite orders, each by more than any stated margin, and it's otherwise too close to tell if one is within that margin. Signs are counted likewise. A percentage is null where the mean size is within the margin. Agreement between methods doesn't show that they're right.", "quantities": [{"quantity": "the static energy of sublimation, in kJ/mol", "methods_and_checks": ["Plane-wave PAW DFT in VASP 6.6.1, at 520 eV, without spin–orbit coupling. rev-vdW-DF2 relaxed the crystal, with its cell and in its starting symmetry unless a mode at Γ proved clearly unstable, and the free molecule. r²SCAN-D4, r²SCAN+rVV10 and, in all but the dearest crystals, PBE0-D4 are single points on those structures. The compound is taken to stay this crystal and to evaporate whole: melting, other crystal forms, the loss of a ligand and decomposition weren't calculated, so a value doesn't show that it can be sublimed. In a check against measurements, rev-vdW-DF2 met our marks for enthalpies and temperatures, but missed our mark for changes between like compounds. They're mostly halides, carbonyls, cyclopentadienyls and β-diketonates, with no amide or alkoxide. Some vibrations, single points and gases' shapes were redone after its first scores. On 69 measured crystals the enthalpy's mean error was 13% in rev-vdW-DF2, 13% in r²SCAN-D4, 19% in r²SCAN+rVV10 and 11% in PBE0-D4, with biases of +8%, +3%, +17% and +3%. Part of that is the measurements', as two of one compound differ by 13% on average, in the 39 that have several. In rev-vdW-DF2 the change between 92 like pairs was off by 14 kJ/mol (81% of its mean size), with the right sign in 40 of the 53 changes of 10 kJ/mol or more. On 29, the kelvins at which a measured pressure is reached were off by 8%, 12%, 8% and 12%, in that order of methods, and the pressures by a mean 1.0, 1.6, 1.0 and 1.7 powers of ten. For the 16 metal-organics, hypothetical packings included, log10 of the calculated pressure over the measured one averaged +1.2, +1.9, +0.1 and +2.4, and 9 M(acac)3's entropies of sublimation were 12 to 20% too high, which r²SCAN+rVV10's high enthalpies offset. Hypothetical packings were off by 24% in 25 enthalpies and 15% in 6 temperatures, in rev-vdW-DF2. The worst temperature, ZrBr4's, was off by -44%."], "members": [{"member": "Zr(thd)3(NO3) in P-1, hypothetical, packed as its analogue in COD 2201842", "rev-vdW-DF2": 171.4, "r²SCAN-D4": 146.6, "r²SCAN+rVV10": 176.4, "PBE0-D4": 139.3}, {"member": "Hf(thd)3(NO3) in P-1, COD 2201842", "rev-vdW-DF2": 173.8, "r²SCAN-D4": 148.9, "r²SCAN+rVV10": 179.5, "PBE0-D4": 141.5}], "agreement": {"margin": 2.0, "all methods": {"on_each_member's_sign": {"agree": 2, "disagree": 0}, "on_each_pair's_order": {"agree": 1, "disagree": 0}}, "r²SCAN-D4 against rev-vdW-DF2": {"on_each_member's_sign": {"agree": 2, "disagree": 0}, "on_each_pair's_order": {"agree": 1, "disagree": 0}, "mean_difference": -24.9, "mean_absolute_difference_as_percent_of_the_mean_size": 14.4, "mean_absolute_difference_in_changes_between_members_as_percent_of_their_mean_size": 4.2}, "r²SCAN+rVV10 against rev-vdW-DF2": {"on_each_member's_sign": {"agree": 2, "disagree": 0}, "on_each_pair's_order": {"agree": 1, "disagree": 0}, "mean_difference": 5.35, "mean_absolute_difference_as_percent_of_the_mean_size": 3.1, "mean_absolute_difference_in_changes_between_members_as_percent_of_their_mean_size": 29.2}, "PBE0-D4 against rev-vdW-DF2": {"on_each_member's_sign": {"agree": 2, "disagree": 0}, "on_each_pair's_order": {"agree": 1, "disagree": 0}, "mean_difference": -32.2, "mean_absolute_difference_as_percent_of_the_mean_size": 18.7, "mean_absolute_difference_in_changes_between_members_as_percent_of_their_mean_size": 8.3}}}]}